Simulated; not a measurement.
{"material": "amorphous SiO₂/largely crystalline HfO₂ with an oxide layer of Pr, at 3.6×10¹⁴ cations/cm²", "family": "thinner and thicker dipole layers between amorphous silica and largely crystalline hafnia", "design": {"dopant": "Pr", "codopant": null, "share": 50, "cations": 4}, "added_cations_1e14_per_cm2": {"Pr": 3.63}, "method": "Learned potentials made this structure. NEP89 quenched the two films, and PET-MAD relaxed them, and then, with every mass set to 25 u, melted the middle of the stack at 5000 K, held it at 3200 K for 4.5 ps, cooled it to 1400 K in 9 ps and then to 100 K, and relaxed it. r²SCAN in our DFT code at 500 eV (PAW, Γ point, dipole correction) then relaxed it for up to 12 steps, towards 0.12 eV/Å. Atoms tagged 0 stayed where the potentials put them, and those tagged 2 moved as one body. The undoped stacks' and crystalline oxides' values were calculated beforehand in our DFT code, with the same PAW files. A threshold shift is the vacuum step of a blank, which is the same stack with a layer of HfO₂, less this stack's. The learned potential is poor for open 4f shells, so it melted La in place of Pr, and only the DFT relaxation tells the two apart. There Pr is trivalent, with its 4f electrons held in the core, so their levels are left out of the gap. The blank's layer has as many cations as this one. What HSE06 adds to the blank is taken from a blank with eight. No cell was tested for whether bonds still join the silica to the hafnia.", "check_against_measurements": "At this dose the method failed its check. With La, Al and Y, mean shifts from the blank were 0.165 V off, where predicting no shift gives 0.166, though the three came out in the measured order. From the stack with no layer, which wasn't the check's zero, they were 0.05 V off. The measured values were interpolated or scaled from other doses, and the other elements and quantities are unchecked at this one. No measured shift was compared for Pr.", "limits": "There is no silicon channel, gate metal or fixed charge, and the layer was put at the interface by hand. The potentials have no explicit long-range electrostatics. PET-MAD's energies favour large dipoles more than r²SCAN's do, so it probably exaggerates differences between layers. The slab's free faces can set its gap. The melt's height is fixed by an assumed volume for each oxide, which the added thickness mostly repeats.", "note": "This is one small glass. Its step scatters from glass to glass by 0.6 to 1.2 V, depending on the layer, so only the mean of many is a prediction. A state's shares are as our DFT code divides it among the atoms, and another division would give other shares.", "caution": "Some of these results are doubtful; see the notes after them.", "zero_of_the_shifts": "The blank only adds HfO₂ to HfO₂, which should shift nothing, yet its vacuum step lies 0.21 ± 0.05 V from that of the stack with no layer, for an unknown cause. So the zero of these shifts is unsure by about that much, and those from the blank were mostly more negative than the measured ones.", "threshold_shift_of_all_cells_V": {"mean": -0.309, "standard_error": 0.072, "cells": 127, "mean_from_the_stack_with_no_layer": -0.095}, "r2SCAN": {"vacuum_step_hafnia_less_silica_eV": -1.428, "slab_gap_eV": 4.136, "highest_filled_state_shares": {"O": 0.94, "Si": 0.02, "Hf": 0.02, "Pr": 0.02}, "lowest_empty_state_shares": {"O": 0.39, "Si": 0.0, "Hf": 0.61, "Pr": 0.0}, "threshold_shift_V": 0.24, "largest_force_left_eV_per_angstrom": 0.068, "dopants": {"Pr": {"effective_coordination_number": 5.63, "oxygen_bond_angstrom": 2.442, "share_of_its_oxygens_on_Si": 0.62, "share_of_its_oxygens_on_Hf": 0.67}}, "Si_O_Si_bridges": 42, "oxygens_on_one_Si": 12, "O_O_bonds": 0}, "structure_from_the_learned_potentials": {"cell_angstrom": [10.5, 10.5, 28.0], "elements": "O O O O O O Si O O O O O Si Si O O Si O O Si O O Si Si O O O Si O Si Si O O O O O Si O O O Si O O Si Si Si O Si Si Si Si Si O O Si Si O O O O O Si O O Si O O O O O O O Hf O Hf Hf O Hf Hf Hf O Hf O O O O O O O Hf Hf O Hf Hf O O O O Hf O O O Hf O O O O Hf O O O O O Hf O O O Hf Hf Hf O Hf O O O Hf Hf O O O O O O O O O O Hf Hf O O O Hf O O O O Pr Pr Pr O O Pr O", "tags": "1101110100001111010000111111010101100110101000101111100111111001100000012111212122221221212121112122112121121112211121111222212211221222212111221111111111", "positions_angstrom": [[2.996, 3.97, 12.809], [4.066, 2.271, 14.416], [5.738, 10.232, 6.234], [5.229, 7.901, 13.163], [6.454, 4.398, 13.369], [4.888, 1.246, 10.349], [6.43, 6.566, 7.463], [1.467, 5.349, 11.127], [1.25, 0.537, 7.347], [0.655, 1.933, 5.227], [3.642, 8.702, 6.673], [6.142, 5.999, 8.984], [0.293, 3.982, 14.73], [5.114, 6.772, 9.984], [10.077, 1.271, 9.031], [2.067, 9.347, 12.992], [0.728, 7.141, 7.864], [2.322, 1.954, 9.308], [9.621, 7.134, 5.317], [8.644, 1.46, 8.202], [10.139, 5.967, 7.621], [3.02, 0.403, 5.554], [7.005, 3.506, 12.161], [2.737, 2.573, 13.651], [9.528, 7.203, 14.44], [8.59, 3.067, 11.817], [9.926, 6.855, 11.784], [10.375, 7.924, 15.67], [0.461, 9.756, 5.122], [6.349, 8.445, 12.098], [0.999, 1.764, 8.384], [4.661, 5.854, 11.196], [2.16, 6.698, 7.211], [0.665, 7.126, 9.486], [9.561, 4.868, 10.047], [4.944, 6.432, 6.748], [1.363, 0.512, 5.731], [8.039, 2.673, 9.117], [9.691, 9.336, 12.843], [7.773, 0.113, 7.976], [3.512, 0.843, 9.543], [8.379, 9.39, 5.805], [0.651, 4.987, 13.521], [7.14, 9.61, 6.862], [4.124, 10.233, 6.612], [3.674, 7.267, 7.383], [6.244, 2.052, 12.407], [10.28, 2.947, 6.212], [0.109, 6.048, 10.576], [9.253, 7.82, 12.89], [2.74, 10.481, 12.143], [8.404, 3.752, 10.289], [1.455, 7.56, 15.687], [0.056, 8.493, 7.268], [9.87, 8.713, 5.815], [5.537, 0.737, 11.757], [4.31, 0.129, 12.634], [2.119, 1.451, 12.581], [7.66, 7.665, 12.622], [10.41, 1.86, 17.095], [1.38, 2.764, 14.592], [9.252, 5.818, 6.265], [8.962, 2.128, 6.75], [5.907, 8.061, 10.594], [1.979, 5.26, 12.651], [9.746, 4.379, 5.621], [3.961, 7.389, 8.978], [6.796, 8.162, 7.526], [7.65, 5.815, 6.67], [4.055, 0.388, 8.105], [0.745, 3.134, 7.527], [2.775, 10.271, 10.526], [5.128, 6.693, 21.348], [1.376, 4.41, 18.725], [4.896, 0.399, 17.632], [10.131, 8.231, 18.774], [5.127, 2.809, 22.821], [6.912, 7.875, 18.73], [3.377, 4.105, 22.451], [1.653, 0.689, 17.286], [1.628, 2.81, 22.824], [6.879, 9.356, 22.449], [10.378, 0.326, 21.063], [6.877, 2.856, 20.867], [8.625, 6.919, 19.323], [5.13, 8.062, 22.819], [5.127, 0.002, 22.873], [5.112, 6.798, 19.223], [3.376, 2.855, 20.866], [1.752, 5.92, 17.231], [3.378, 9.356, 22.449], [8.302, 9.244, 18.217], [6.875, 4.106, 22.451], [10.32, 3.057, 18.767], [6.787, 6.719, 17.134], [1.596, 7.229, 18.983], [3.378, 0.328, 21.059], [5.091, 1.706, 19.265], [8.626, 6.692, 21.349], [10.381, 8.106, 20.863], [3.065, 9.8, 17.826], [8.692, 1.647, 19.173], [10.378, 9.353, 22.45], [1.631, 1.823, 19.209], [3.379, 5.578, 21.062], [1.782, 0.092, 15.439], [5.151, 4.168, 18.813], [1.627, 6.692, 21.347], [0.282, 9.993, 18.229], [6.484, 3.889, 16.692], [8.642, 4.083, 18.288], [8.628, 8.061, 22.82], [8.627, 0.002, 22.878], [5.1, 5.51, 17.138], [2.881, 6.428, 13.288], [6.635, 10.058, 11.944], [10.379, 2.853, 20.869], [6.851, 2.967, 18.632], [8.833, 0.453, 17.206], [3.294, 3.231, 18.731], [3.404, 1.841, 17.283], [5.129, 1.442, 21.349], [3.379, 8.105, 20.864], [1.627, 5.251, 22.874], [5.127, 5.252, 22.876], [4.84, 5.88, 13.236], [1.628, 1.442, 21.351], [8.629, 2.811, 22.824], [9.844, 9.428, 15.835], [3.561, 7.075, 17.125], [8.624, 5.251, 22.877], [6.876, 5.578, 21.061], [5.095, 10.412, 15.75], [6.881, 8.106, 20.864], [1.627, 8.06, 22.818], [6.88, 0.33, 21.061], [1.629, 0.001, 22.877], [3.586, 8.153, 18.788], [10.377, 4.106, 22.453], [6.826, 1.301, 17.412], [5.385, 9.26, 18.679], [3.242, 4.574, 17.112], [8.63, 1.443, 21.352], [10.375, 5.578, 21.063], [9.262, 3.544, 14.727], [8.347, 0.925, 15.339], [10.008, 7.081, 17.072], [8.406, 5.232, 16.168], [10.338, 0.56, 14.065], [3.368, 8.853, 14.841], [5.002, 5.807, 15.185], [6.899, 4.273, 10.727], [6.243, 2.011, 15.038], [0.479, 4.797, 16.128]]}, "structure_after_r2SCAN": {"cell_angstrom": [10.5, 10.5, 28.0], "elements": "O O O O O O Si O O O O O Si Si O O Si O O Si O O Si Si O O O Si O Si Si O O O O O Si O O O Si O O Si Si Si O Si Si Si Si Si O O Si Si O O O O O Si O O Si O O O O O O O Hf O Hf Hf O Hf Hf Hf O Hf O O O O O O O Hf Hf O Hf Hf O O O O Hf O O O Hf O O O O Hf O O O O O Hf O O O Hf Hf Hf O Hf O O O Hf Hf O O O O O O O O O O Hf Hf O O O Hf O O O O Pr Pr Pr O O Pr O", "tags": "1101110100001111010000111111010101100110101000101111100111111001100000012111212122221221212121112122112121121112211121111222212211221222212111221111111111", "positions_angstrom": [[2.727, 4.013, 12.868], [3.691, 2.281, 14.484], [5.738, 10.232, 6.234], [5.013, 7.864, 13.207], [6.224, 4.39, 13.361], [4.836, 1.222, 10.387], [6.43, 6.566, 7.463], [1.227, 5.303, 11.149], [1.25, 0.537, 7.347], [0.655, 1.933, 5.227], [3.642, 8.702, 6.673], [6.142, 5.999, 8.984], [-0.071, 4.006, 14.697], [5.075, 6.737, 9.984], [10.075, 1.276, 9.028], [1.863, 9.384, 12.959], [0.728, 7.141, 7.864], [2.324, 1.963, 9.294], [9.621, 7.134, 5.317], [8.644, 1.46, 8.202], [10.139, 5.967, 7.621], [3.02, 0.403, 5.554], [6.852, 3.485, 12.196], [2.411, 2.591, 13.65], [9.228, 7.144, 14.444], [8.451, 3.093, 11.847], [9.758, 6.903, 11.756], [10.024, 7.884, 15.682], [0.461, 9.756, 5.122], [6.151, 8.399, 12.155], [0.999, 1.764, 8.384], [4.554, 5.819, 11.176], [2.16, 6.698, 7.211], [0.592, 7.126, 9.488], [9.337, 4.925, 10.036], [4.944, 6.432, 6.748], [1.363, 0.512, 5.731], [8.004, 2.65, 9.122], [9.438, 9.307, 12.893], [7.773, 0.113, 7.976], [3.483, 0.829, 9.542], [8.379, 9.39, 5.805], [0.396, 5.066, 13.576], [7.14, 9.61, 6.862], [4.124, 10.233, 6.612], [3.674, 7.267, 7.383], [6.124, 2.014, 12.508], [10.28, 2.947, 6.212], [-0.07, 6.073, 10.555], [9.027, 7.787, 12.892], [2.56, 10.523, 12.135], [8.248, 3.745, 10.302], [1.103, 7.527, 15.719], [0.056, 8.493, 7.268], [9.87, 8.713, 5.815], [5.392, 0.721, 11.83], [4.113, 0.197, 12.679], [1.881, 1.479, 12.532], [7.446, 7.576, 12.624], [10.023, 1.806, 17.11], [0.981, 2.755, 14.503], [9.252, 5.818, 6.265], [8.962, 2.128, 6.75], [5.783, 8.05, 10.629], [1.712, 5.302, 12.683], [9.746, 4.379, 5.621], [3.961, 7.389, 8.978], [6.796, 8.162, 7.526], [7.65, 5.815, 6.67], [4.055, 0.388, 8.105], [0.745, 3.134, 7.527], [2.695, 10.284, 10.521], [4.699, 6.663, 21.375], [0.96, 4.364, 18.755], [4.48, 0.344, 17.657], [9.714, 8.179, 18.792], [4.698, 2.779, 22.848], [6.498, 7.811, 18.742], [2.948, 4.075, 22.478], [1.257, 0.624, 17.321], [1.199, 2.78, 22.85], [6.45, 9.326, 22.476], [9.949, 0.296, 21.09], [6.448, 2.825, 20.894], [8.21, 6.878, 19.348], [4.701, 8.031, 22.846], [4.698, -0.029, 22.9], [4.7, 6.746, 19.264], [2.947, 2.824, 20.893], [1.359, 5.876, 17.251], [2.949, 9.325, 22.476], [7.885, 9.166, 18.186], [6.446, 4.075, 22.478], [9.921, 2.996, 18.792], [6.373, 6.651, 17.148], [1.179, 7.183, 18.99], [2.949, 0.297, 21.086], [4.688, 1.65, 19.291], [8.197, 6.661, 21.376], [9.952, 8.076, 20.89], [2.652, 9.752, 17.889], [8.272, 1.607, 19.196], [9.949, 9.323, 22.477], [1.212, 1.777, 19.241], [2.95, 5.548, 21.089], [1.439, 0.066, 15.465], [4.754, 4.104, 18.803], [1.198, 6.661, 21.374], [-0.153, 9.95, 18.27], [6.117, 3.814, 16.685], [8.25, 4.032, 18.3], [8.199, 8.03, 22.847], [8.198, -0.028, 22.905], [4.704, 5.431, 17.116], [2.643, 6.484, 13.245], [6.436, 10.01, 12.06], [9.95, 2.823, 20.896], [6.453, 2.902, 18.64], [8.442, 0.393, 17.212], [2.88, 3.185, 18.757], [2.986, 1.795, 17.324], [4.7, 1.412, 21.375], [2.95, 8.074, 20.891], [1.198, 5.221, 22.901], [4.698, 5.221, 22.903], [4.59, 5.843, 13.214], [1.199, 1.411, 21.378], [8.2, 2.78, 22.851], [9.508, 9.396, 15.848], [3.185, 7.019, 17.136], [8.195, 5.221, 22.904], [6.447, 5.547, 21.088], [4.695, 10.364, 15.78], [6.452, 8.076, 20.89], [1.198, 8.03, 22.845], [6.451, 0.299, 21.088], [1.2, -0.029, 22.903], [3.185, 8.087, 18.805], [9.948, 4.075, 22.48], [6.418, 1.24, 17.422], [4.976, 9.19, 18.67], [2.829, 4.523, 17.145], [8.201, 1.413, 21.379], [9.946, 5.548, 21.09], [8.89, 3.605, 14.658], [8.011, 0.901, 15.354], [9.608, 7.039, 17.07], [8.058, 5.184, 16.224], [10.036, 0.548, 14.123], [3.023, 8.794, 14.833], [4.614, 5.691, 15.169], [6.703, 4.165, 10.718], [5.88, 1.971, 15.084], [0.092, 4.739, 16.149]]}, "notes_on_the_results": {"known_limit": "Where our DFT code holds a lanthanide's 4f shell in the core, it uses pslibrary's PAW files with an added f projector. That projector was set by agreement with VASP, so a repeat in VASP isn't wholly independent. "}, "run_times": ["melt and quench of 2 cells with the learned potential PET-MAD, 64 runs (154 atoms): 2,975 to 7,373 s each on 4 vCPUs (AMD EPYC, Intel Xeon).", "r²SCAN relaxation in our DFT code, 128 runs (154 atoms): 126 to 710 s each on 16 vCPUs (AMD EPYC, Intel Xeon).", "HSE06 single point in our DFT code, 4 runs (154 atoms): 412 to 942 s each on 16 vCPUs (AMD EPYC, Intel Xeon)."]}